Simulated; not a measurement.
{"formula": "YTeO3(NO3)", "space_group": "Cmce", "property": "electronic permittivity and Born charges", "method": {"name": "HSE06 perturbation theory, with the ions held, on the structure from r²SCAN+rVV10", "program": "dft", "known_error": "In our tests of HSE06 on 19 crystals without moments, the electronic permittivity was typically 2% from the measured one, and at worst 35% too low."}, "notes": ["The indices and the reflectance, at normal incidence, hold well below the gap and above the vibrations, and the polarisability is by Clausius and Mossotti's relation. A single permittivity is a mean over directions, and the single index and the reflectance follow from the mean electronic permittivity. The principal indices are listed lowest first, and the birefringence is their spread.", "Tensors have x along a and y in the plane of a and b, and a Born tensor is that of the atom at its site's listed position, with a row for each direction of the field. An element's sites are numbered in the structure's order.", "The structure's stability wasn't tested in HSE06.", "The values leave out spin–orbit coupling.", "The remaining notes are on the crystal's structure and ground state.", "The gap in r²SCAN+rVV10 is typically 20 to 30% too narrow, by our tests."], "values": {"electronic_permittivity": 3.16, "refractive_index": 1.78, "principal_refractive_indices": [1.735, 1.785, 1.811], "birefringence": 0.075, "reflectance_below_the_gap": 0.078, "electronic_polarisability_Å3_per_formula_unit": 12.8, "electronic_permittivity_tensor": [[3.28, 0, 0], [0, 3.01, 0], [0, 0, 3.19]], "born_charges_e": [{"site": "Y", "mean": 3.76, "tensor": [[3.86, 0, 0], [0, 3.35, -0.28], [0, 0.66, 4.06]]}, {"site": "N", "mean": 1.99, "tensor": [[0.21, 0, 0], [0, 3.09, -0.47], [0, 0.07, 2.66]]}, {"site": "Te", "mean": 4.09, "tensor": [[6.34, 0, -0.99], [0, 2.58, 0], [-0.45, 0, 3.34]]}, {"site": "O1", "mean": -0.99, "tensor": [[-0.36, 0, 0], [0, -1.34, 0.71], [0, 0.49, -1.27]]}, {"site": "O2", "mean": -1.05, "tensor": [[-0.36, 0, 0], [0, -1.05, -0.01], [0, -0.05, -1.76]]}, {"site": "O3", "mean": -2.5, "tensor": [[-4.68, 0, 0], [0, -1.29, -0.26], [0, -0.55, -1.54]]}, {"site": "O4", "mean": -1.31, "tensor": [[-0.4, 0, 0], [0, -2.25, -0.19], [0, -0.31, -1.28]]}, {"site": "O5", "mean": -1.98, "tensor": [[-2.3, 0.4, -0.1], [0.22, -1.55, 0.44], [-0.16, 1.22, -2.1]]}]}, "structure": {"cell": {"a": 7.671, "b": 15.312, "c": 8.726}, "sites": [["Y", "8f", 0, 0.227, 0.0066], ["N", "8f", 0, 0.1015, 0.2616], ["Te", "8e", 0.25, 0.3952, 0.25], ["O", "8f", 0, 0.053, 0.3714], ["O", "8f", 0, 0.0761, 0.1249], ["O", "8f", 0, 0.1335, 0.8044], ["O", "8f", 0, 0.1859, 0.2783], ["O", "16g", 0.219, 0.1817, 0.5819]], "relaxed_in": "r²SCAN+rVV10", "starting_structure": "a calculated one from the Open Quantum Materials Database"}, "ground_state": {"method": "r²SCAN+rVV10", "program": "dft", "energy_above_hull_meV_per_atom": 20, "magnetic_order": "none"}, "notes_on_the_results": {"notes": ["Light that passes straight through the layers has indices of 1.785 and 1.811, which differ by 0.026."]}, "run_times": {"this_property": ["HSE06 single point (36 atoms, 6 k-points): 12 s on 16 vCPUs (AMD EPYC).", "HSE06 DFPT permittivity and Born charges with their ground state (36 atoms, 6 k-points, further k-points of its own for the field's response): 2.2 min on 16 vCPUs (Intel Xeon).", "Together these used 38 vCPU-minutes."]}}